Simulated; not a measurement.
{"formula": "YNb4N6", "space_group": "Cmcm", "property": "band gap", "method": {"name": "HSE06, without phonons or spin–orbit coupling", "program": "dft", "known_error": "In our tests HSE06 closed several narrow gaps, of up to 0.3 eV, and an optical one of 0.75 eV. A zero can also be false where the real crystal has a lower symmetry."}, "notes": ["The calculation keeps the crystal's symmetry, so it could miss a gap that needs orbitals or charges to order, or atoms to pair."], "values": {"band_gap_eV": 0.0}, "structure": {"cell": {"a": 3.12, "b": 10.215, "c": 15.671}, "sites": [["Y", "4c", 0, 0.1543, 0.25], ["Nb", "8f", 0, 0.1015, 0.6314], ["Nb", "8f", 0, 0.3521, 0.5417], ["N", "4a", 0, 0, 0], ["N", "4c", 0, 0.8295, 0.25], ["N", "8f", 0, 0.2664, 0.0937], ["N", "8f", 0, 0.4625, 0.6582]], "relaxed_in": "r²SCAN", "starting_structure": "a calculated one from the Alexandria database"}, "ground_state": {"method": "r²SCAN", "program": "dft", "energy_above_hull_meV_per_atom": 36, "band_gap_eV": 0.0, "magnetic_order": "none"}, "run_times": {"this_property": ["HSE06 single point with band energies (22 atoms, 54 k-points, bands at 11 k-points): 90 s on 16 vCPUs (Intel Xeon).", "HSE06 single point (22 atoms, 54 k-points): 20 s on 16 vCPUs (Intel Xeon).", "Together these used 29 vCPU-minutes."]}}